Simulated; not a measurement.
{"formula": "CaAgScTe3", "space_group": "Cmcm", "property": "orbital make-up of the electronic states", "method": {"name": "r²SCAN+rVV10, with Löwdin's projections of the states", "program": "our DFT code", "known_error": "In our tests on 61 crystals, our DFT code and VASP agreed within 0.05 eV on a centre and 1 point on a share nine times in ten, but another choice of orbitals often changes a share by 10 to 60% of itself, and typically moves a centre by 0.1 eV, or by 0.3 for an early metal's d and 0.7 for a metal's p."}, "notes": ["Our DFT code projects the states on free atoms' orbitals, made orthogonal by Löwdin's method, and our own script averages over energy, so counts and shares are approximate.", "A shell's centre is the mean energy of the middle 80% of its filled states, over all its element's atoms, and its marks are the means around their 10% and 90% points. Its count includes its share of the bonds, so a formally empty shell has one too.", "Energies are from the valence-band top, and states are counted down to −12 eV, or −17 for Sc 3d, Te 5s and Te 5p. A shell may have gaps between its marks, so its centre is a mean and needn't be a level. Weight in a distant band can pull a mark far out, and the centre too.", "The shares of the highest filled and the lowest empty state are means over any states that are degenerate with them. Those within 0.3 eV can differ, since a flatter band nearby can outweigh that state.", "The rest of the states lies in shells that aren't named, such as most elements' outer s, or in no orbital, as between the atoms. Most metals' empty p shells aren't projected on, so their neighbours' counts and shares take in part of that weight.", "The empty d shell of Ca is projected on for the shares, and not for the counts.", "The d shells of Ca and Sc are wide enough to take in part of the neighbours' states, so their weight in the filled states can be too high.", "These states are calculated without spin–orbit coupling, which would split Te 5p.", "The remaining notes are on the crystal's structure and ground state.", "r²SCAN+rVV10 puts Cu's and Ag's filled d levels too high, so such a compound's gap is typically 0.6 to 1.1 eV too narrow, and can close.", "With spin–orbit coupling a gap in r²SCAN+rVV10 is usually too narrow, so it needn't be nearer the real one than the gap without."], "structure": {"cell": {"a": 4.217, "b": 14.166, "c": 11.05}, "sites": [["Ag", "4c", 0, 0.4716, 0.25], ["Ca", "4c", 0, 0.7677, 0.25], ["Sc", "4a", 0, 0, 0], ["Te", "4c", 0, 0.0969, 0.25], ["Te", "8f", 0, 0.3582, 0.0509]], "relaxed_in": "r²SCAN+rVV10", "starting_structure": "a calculated one from the Open Quantum Materials Database"}, "values": {"filled_shells": {"Ag 4d": {"electrons_per_atom": 9.9, "centre_eV": -4.86, "lower_mark_eV": -5.4, "upper_mark_eV": -2.9}, "Sc 3d": {"electrons_per_atom": 1.7, "centre_eV": -2.52, "lower_mark_eV": null, "upper_mark_eV": -1.1}, "Te 5s": {"electrons_per_atom": 1.8, "centre_eV": -11.29, "lower_mark_eV": -11.8, "upper_mark_eV": -8.9}, "Te 5p": {"electrons_per_atom": 4.9, "centre_eV": -2.75, "lower_mark_eV": -5.0, "upper_mark_eV": -1.1}}, "shares_within_0.3_eV_of_the_valence_band_top_percent": {"Te 5p": 82, "Ag 4d": 8, "Sc 3d": 4, "Ca 3d": 4, "Te 5s": 1, "the rest": 2}, "shares_within_0.3_eV_of_the_conduction_band_bottom_percent": {"Sc 3d": 77, "Ca 3d": 9, "Te 5p": 6, "Ag 4d": 1, "Te 5s": 1, "the rest": 7}, "shares_of_the_highest_filled_state_percent": {"Te 5p": 87, "Ag 4d": 8, "Ca 3d": 2, "the rest": 2}, "shares_of_the_lowest_empty_state_percent": {"Sc 3d": 72, "Ca 3d": 13, "Te 5p": 4, "Ag 4d": 2, "Te 5s": 1, "the rest": 9}}, "ground_state": {"method": "r²SCAN+rVV10", "program": "our DFT code", "energy_above_hull_meV_per_atom": 61, "magnetic_order": "none"}, "notes_on_the_results": {"notes": ["Part of Sc 3d lies far down, among the s bands, which pull its lower mark down to −7.0 eV, so that isn't given as a value."]}, "run_times": {"this_property": ["Our DFT code, r²SCAN+rVV10 single point with density of states, 2 runs (12 atoms, 147 k-points, 980-point k-mesh for the density of states): 35 to 41 s each on 16 vCPUs (AMD EPYC).", "Of these, the runs added for the analysis of the shells (methods run: r²SCAN+rVV10) used 11 vCPU-minutes.", "Of these, the runs added for the analysis of the band edges (methods run: r²SCAN+rVV10) used 9.3 vCPU-minutes.", "A calculation may also rest on runs that weren't added for it."]}}